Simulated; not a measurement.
{"material": "amorphous Ta₀.₆Y₀.₄O₂.₁ on monolayer MoTe₂", "family": "amorphous insulators on monolayer channels", "design": {"channel": "MoTe2", "host": "Ta", "guest": "Y", "share": 0.4, "nitrogen": 0}, "what": "one cell of amorphous Ta₀.₆Y₀.₄O₂.₁", "formula": "Ta19Y13O67", "method": "Quenched from the melt with the learned potential PET-MAD, which also gave the vibrations, and relaxed with its cell in r²SCAN (our DFT code). The gap with vibrations is from one snapshot, so its difference from the gap at rest is noisy. A gap is at Γ. It passes over one filled level for every 20 anions, and up to as many empty ones that are spread over fewer than ten atoms. The optical permittivity is from r²SCAN in VASP.", "check_against_measurements": {"summary": "This method failed its check, against 20 barriers for holes by photoemission on MoS₂ and WS₂ of one or more layers. A change of insulator was 1.31 eV off (root mean square), where 0.5 was allowed and predicting no change gives 1.28. The values were 1.0 eV off, and the worst, one each of TiO₂ and ZnO, 2.5 eV. Three changes of channel on silica were 0.95 eV off, against 0.57. Six conduction edges by internal photoemission were from 0.4 eV too low to 1.4 eV too high. These figures are from before hydrogen was tethered to the anions in the melt. The channel's gap, which the barrier for electrons subtracts, is unchecked, as are the density, the permittivity and the bonds.", "properties": {}}, "caveats": ["By our own rule, a cell is partly crystallised if its cations' strongest Bragg peak is over half a perfect crystal's. Glassy ones have 0.15 to 0.4 of it, and some lie between.", "The hybrid's gaps of these glasses can miss those of real films by about 2 eV either way. Silica's is 9.9 eV against a measured 8.9 (Afanas'ev and Stesmans, 2000)."], "quench_ps": 14.1, "partly_crystallised": false, "density_g_cm3": 6.645, "optical_permittivity_zz": 3.887, "gap_ev": {"r2scan": 4.105, "hse06": 5.209, "dielectric_dependent_pbe0": 6.047, "dielectric_dependent_pbe0_with_vibrations": 5.648}, "cations": {"Ta": {"anions_around": 5.684, "median_bond_angstrom": 1.978}, "Y": {"anions_around": 6.923, "median_bond_angstrom": 2.329}}, "largest_force_left_ev_angstrom": 0.044, "structure_from_learned_potential": {"lattice_angstrom": [[11.253, 0.0, 0.0], [0.0, 11.253, 0.0], [0.0, 0.0, 11.253]], "sites_fractional": [["Ta", 0.1919, 0.0798, 0.4584], ["O", 0.846, 0.0571, 0.6634], ["O", 0.603, 0.9172, 0.2786], ["O", 0.8375, 0.8083, 0.6553], ["Ta", 0.5153, 0.4368, 0.4217], ["Y", 0.7906, 0.6655, 0.5158], ["Y", 0.271, 0.347, 0.5172], ["Ta", 0.2607, 0.5256, 0.9812], ["O", 0.3414, 0.1614, 0.8969], ["O", 0.8317, 0.5457, 0.6839], ["O", 0.199, 0.9775, 0.0255], ["Y", 0.75, 0.5857, 0.8977], ["O", 0.4874, 0.2907, 0.5199], ["O", 0.6105, 0.2381, 0.1368], ["O", 0.5288, 0.8661, 0.8109], ["Y", 0.9978, 0.6859, 0.0794], ["Ta", 0.3288, 0.8712, 0.3417], ["O", 0.2328, 0.3641, 0.0228], ["Ta", 0.7286, 0.5217, 0.1886], ["O", 0.2949, 0.9997, 0.757], ["O", 0.9064, 0.7151, 0.8997], ["O", 0.15, 0.4783, 0.4359], ["O", 0.0265, 0.0329, 0.4716], ["O", 0.3213, 0.1361, 0.5714], ["O", 0.3944, 0.7137, 0.6709], ["Ta", 0.4934, 0.6695, 0.5372], ["O", 0.829, 0.6066, 0.0853], ["O", 0.1227, 0.1717, 0.8721], ["Y", 0.4851, 0.4073, 0.7481], ["Ta", 0.931, 0.1594, 0.5694], ["Ta", 0.2446, 0.1603, 0.7472], ["O", 0.4363, 0.8071, 0.448], ["O", 0.121, 0.6017, 0.9565], ["O", 0.3153, 0.7879, 0.8795], ["Ta", 0.0812, 0.9925, 0.1351], ["Ta", 0.5804, 0.8017, 0.1483], ["O", 0.4473, 0.5974, 0.3788], ["Ta", 0.4651, 0.713, 0.8399], ["O", 0.6364, 0.4094, 0.309], ["O", 0.0835, 0.7125, 0.6891], ["Ta", 0.7487, 0.0026, 0.0356], ["O", 0.636, 0.4875, 0.0387], ["O", 0.0717, 0.559, 0.2185], ["O", 0.1117, 0.1666, 0.6182], ["O", 0.8287, 0.1154, 0.4303], ["Y", 0.9329, 0.0943, 0.8507], ["Y", 0.391, 0.9673, 0.9323], ["O", 0.6569, 0.3511, 0.6768], ["O", 0.4075, 0.8643, 0.1905], ["O", 0.7744, 0.9559, 0.8757], ["O", 0.3253, 0.5897, 0.1127], ["O", 0.6026, 0.1545, 0.3728], ["Y", 0.7732, 0.2563, 0.2962], ["O", 0.8577, 0.3129, 0.5407], ["O", 0.371, 0.3909, 0.3459], ["Y", 0.6731, 0.9347, 0.6923], ["Ta", 0.8123, 0.3802, 0.6999], ["O", 0.5726, 0.993, 0.0446], ["O", 0.3032, 0.3162, 0.7183], ["O", 0.2209, 0.7446, 0.3295], ["O", 0.0236, 0.8407, 0.1974], ["O", 0.219, 0.8991, 0.5047], ["O", 0.7747, 0.1671, 0.9725], ["O", 0.8252, 0.5578, 0.3281], ["O", 0.3429, 0.1408, 0.1237], ["O", 0.8309, 0.8537, 0.3993], ["Y", 0.0409, 0.8317, 0.3989], ["O", 0.9812, 0.655, 0.4542], ["Ta", 0.5002, 0.118, 0.5157], ["Ta", 0.9613, 0.7901, 0.7618], ["O", 0.7917, 0.3984, 0.8756], ["Ta", 0.2258, 0.1967, 0.0255], ["O", 0.628, 0.982, 0.5041], ["Ta", 0.6762, 0.3146, 0.0041], ["O", 0.9388, 0.9998, 0.0403], ["O", 0.6241, 0.7596, 0.5867], ["O", 0.4206, 0.4988, 0.5751], ["Y", 0.2365, 0.8285, 0.6937], ["O", 0.5826, 0.5958, 0.7935], ["O", 0.0934, 0.1639, 0.1298], ["Y", 0.2731, 0.557, 0.2948], ["O", 0.1773, 0.9856, 0.2952], ["O", 0.0403, 0.9316, 0.7884], ["O", 0.5423, 0.0942, 0.6705], ["O", 0.929, 0.2516, 0.7349], ["O", 0.7367, 0.8379, 0.0944], ["O", 0.6179, 0.6607, 0.2211], ["O", 0.5224, 0.7342, 0.0026], ["Ta", 0.9983, 0.5041, 0.3574], ["O", 0.9481, 0.3514, 0.3333], ["O", 0.7997, 0.3736, 0.1415], ["Ta", 0.7337, 0.9832, 0.3712], ["O", 0.7689, 0.0604, 0.2101], ["O", 0.3687, 0.5451, 0.8572], ["O", 0.5514, 0.3069, 0.9016], ["O", 0.3854, 0.0405, 0.3867], ["O", 0.626, 0.5527, 0.5018], ["Y", 0.5069, 0.0946, 0.2119], ["O", 0.1872, 0.2238, 0.3886]]}, "structure_after_r2scan": {"lattice_angstrom": [[11.121, 0.167, 0.064], [0.167, 11.316, -0.105], [0.064, -0.105, 11.254]], "sites_fractional": [["Ta", 0.1943, 0.0773, 0.4608], ["O", 0.844, 0.0542, 0.6617], ["O", 0.6066, 0.9213, 0.2739], ["O", 0.8423, 0.8065, 0.651], ["Ta", 0.5168, 0.4324, 0.4284], ["Y", 0.7929, 0.6621, 0.5175], ["Y", 0.2681, 0.3482, 0.5173], ["Ta", 0.2537, 0.5306, 0.9815], ["O", 0.3376, 0.1645, 0.9015], ["O", 0.8349, 0.5464, 0.6837], ["O", 0.2088, 0.9872, 0.0291], ["Y", 0.7387, 0.5861, 0.9048], ["O", 0.4834, 0.2904, 0.5273], ["O", 0.6083, 0.237, 0.1349], ["O", 0.5313, 0.864, 0.8084], ["Y", 0.981, 0.6988, 0.0822], ["Ta", 0.3329, 0.8686, 0.3398], ["O", 0.2155, 0.3707, 0.0178], ["Ta", 0.7247, 0.5171, 0.1907], ["O", 0.2965, 0.0018, 0.7556], ["O", 0.8947, 0.7102, 0.8994], ["O", 0.1504, 0.478, 0.4289], ["O", 0.027, 0.031, 0.4702], ["O", 0.3206, 0.1376, 0.5742], ["O", 0.3934, 0.718, 0.6705], ["Ta", 0.495, 0.6686, 0.5371], ["O", 0.8249, 0.598, 0.0861], ["O", 0.1176, 0.1722, 0.8753], ["Y", 0.4817, 0.4065, 0.7476], ["Ta", 0.9297, 0.156, 0.5704], ["Ta", 0.2426, 0.1628, 0.751], ["O", 0.4436, 0.8021, 0.4411], ["O", 0.1212, 0.6258, 0.9646], ["O", 0.3177, 0.7943, 0.8837], ["Ta", 0.0849, 0.9954, 0.1366], ["Ta", 0.5862, 0.8032, 0.1441], ["O", 0.4487, 0.5905, 0.381], ["Ta", 0.4657, 0.7134, 0.8379], ["O", 0.6412, 0.4073, 0.3126], ["O", 0.0861, 0.7032, 0.6918], ["Ta", 0.754, 0.9993, 0.0341], ["O", 0.6273, 0.4833, 0.0452], ["O", 0.0709, 0.564, 0.2129], ["O", 0.1081, 0.1546, 0.6257], ["O", 0.8273, 0.1184, 0.4299], ["Y", 0.9339, 0.0903, 0.8479], ["Y", 0.3955, 0.9725, 0.9254], ["O", 0.6574, 0.3543, 0.6694], ["O", 0.4119, 0.8617, 0.1865], ["O", 0.7783, 0.9514, 0.873], ["O", 0.3304, 0.5822, 0.1113], ["O", 0.5995, 0.1551, 0.3731], ["Y", 0.7788, 0.2533, 0.2905], ["O", 0.8692, 0.3151, 0.5413], ["O", 0.3745, 0.3869, 0.3489], ["Y", 0.675, 0.9332, 0.6895], ["Ta", 0.8125, 0.3827, 0.699], ["O", 0.5756, 0.99, 0.0442], ["O", 0.2966, 0.3177, 0.7194], ["O", 0.2261, 0.7443, 0.3267], ["O", 0.0265, 0.8476, 0.2016], ["O", 0.2214, 0.8976, 0.5064], ["O", 0.7772, 0.163, 0.9724], ["O", 0.8227, 0.5625, 0.3272], ["O", 0.3379, 0.1647, 0.1337], ["O", 0.8337, 0.8564, 0.3982], ["Y", 0.0435, 0.8307, 0.3999], ["O", 0.9832, 0.6556, 0.4514], ["Ta", 0.4992, 0.1179, 0.5187], ["Ta", 0.9585, 0.7807, 0.7638], ["O", 0.7847, 0.3991, 0.8747], ["Ta", 0.2186, 0.204, 0.0307], ["O", 0.6272, 0.9825, 0.5022], ["Ta", 0.6738, 0.3126, 0.0029], ["O", 0.9447, 0.9922, 0.0358], ["O", 0.6241, 0.76, 0.5869], ["O", 0.4208, 0.5008, 0.5776], ["Y", 0.229, 0.8321, 0.699], ["O", 0.5791, 0.5894, 0.7861], ["O", 0.0838, 0.1645, 0.1342], ["Y", 0.2762, 0.5544, 0.2924], ["O", 0.1838, 0.9862, 0.2952], ["O", 0.0417, 0.9193, 0.7891], ["O", 0.5407, 0.0946, 0.6735], ["O", 0.921, 0.2468, 0.737], ["O", 0.7487, 0.8366, 0.0953], ["O", 0.6168, 0.6643, 0.2202], ["O", 0.5449, 0.7281, 0.9934], ["Ta", 0.9986, 0.5064, 0.3498], ["O", 0.9477, 0.3558, 0.3248], ["O", 0.7992, 0.3698, 0.1368], ["Ta", 0.7351, 0.9853, 0.369], ["O", 0.7739, 0.0606, 0.2083], ["O", 0.3646, 0.5504, 0.8583], ["O", 0.5505, 0.3048, 0.8982], ["O", 0.3863, 0.0372, 0.3908], ["O", 0.6286, 0.551, 0.5026], ["Y", 0.5039, 0.0994, 0.212], ["O", 0.1808, 0.2225, 0.3975]]}, "run_times": ["r²SCAN and HSE06 on the channel in our DFT code, 2 runs (3 to 12 atoms): 17 to 235 s each on 16 vCPUs (AMD EPYC, Intel Xeon).", "melt, quench and vibrations of the glass with PET-MAD, 6 runs (99 atoms): 1,060 to 2,200 s each on 4 vCPUs (AMD EPYC, Intel Xeon).", "r²SCAN relaxation of the glass in our DFT code, 6 runs (99 atoms): 220 to 513 s each on 16 vCPUs (AMD EPYC, Intel Xeon).", "levels of the glass in our DFT code, once with HSE06 and twice with dielectric-dependent PBE0, 6 runs (99 atoms): 176 to 459 s each on 16 vCPUs (AMD EPYC, Intel Xeon).", "melt and quench of the film with PET-MAD, 16 runs (142 atoms): 1,502 to 2,616 s each on 4 vCPUs (AMD EPYC, Intel Xeon).", "relaxation of the sheet on the film with PET-MAD and D3, 16 runs (178 atoms): 366 to 840 s each on 4 vCPUs (AMD EPYC, Intel Xeon).", "r²SCAN+rVV10 relaxation of the stack in our DFT code, 16 runs (178 atoms): 103 to 316 s each on 16 vCPUs (AMD EPYC, Intel Xeon)."]}